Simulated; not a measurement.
{"formula": "Ta4Rh5In", "space_group": "P4/mmm", "property": "orbital make-up of the electronic states", "method": {"name": "r²SCAN, with Löwdin's projections of the states", "program": "our DFT code", "known_error": "In our tests on 61 crystals, our DFT code and VASP agreed within 0.05 eV on a centre and 1 point on a share nine times in ten, but another choice of orbitals often changes a share by 10 to 60% of itself, and typically moves a centre by 0.1 eV, or by 0.3 for an early metal's d and 0.7 for a metal's p."}, "notes": ["Our DFT code projects the states on free atoms' orbitals, made orthogonal by Löwdin's method, and our own script averages over energy, so counts and shares are approximate.", "A shell's centre is the mean energy of the middle 80% of its filled states, over all its element's atoms, and its marks are the means around their 10% and 90% points. Its count includes its share of the bonds, so a formally empty shell has one too.", "Energies are from the Fermi level, and states are counted down to −12 eV, or −17 for Ta 5d, In 5s and In 5p. A shell may have gaps between its marks, so its centre is a mean and needn't be a level. Weight in a distant band can pull a mark far out, and the centre too.", "Densities of states are of both spins, and are converged to about 5%, except beside narrow peaks and in dips. Those at the Fermi level are averaged over about 0.1 eV, so beside a steep edge they take in its tail.", "The rest of the states lies in shells that aren't named, such as most elements' outer s, or in no orbital, as between the atoms. Most metals' empty p shells aren't projected on, so their neighbours' counts and shares take in part of that weight.", "These states are calculated without spin–orbit coupling, which would split In 5p and Ta 5d."], "structure": {"cell": {"a": 2.893, "c": 18.871}, "sites": [["Ta", "2g", 0, 0, 0.1001], ["Ta", "2g", 0, 0, 0.3005], ["Rh", "1c", 0.5, 0.5, 0], ["Rh", "2h", 0.5, 0.5, 0.2003], ["Rh", "2h", 0.5, 0.5, 0.3969], ["In", "1b", 0, 0, 0.5]], "relaxed_in": "r²SCAN", "starting_structure": "a calculated one from the Alexandria database"}, "values": {"filled_shells": {"Ta 5d": {"electrons_per_atom": 3.8, "centre_eV": -2.72, "lower_mark_eV": -5.1, "upper_mark_eV": -0.3}, "Rh 4d": {"electrons_per_atom": 8.3, "centre_eV": -3.07, "lower_mark_eV": -5.0, "upper_mark_eV": -1.3}, "In 5s": {"electrons_per_atom": 1.0, "centre_eV": -6.85, "lower_mark_eV": -9.8, "upper_mark_eV": -2.4}, "In 5p": {"electrons_per_atom": 2.2, "centre_eV": -4.13, "lower_mark_eV": -8.1, "upper_mark_eV": -1.0}}, "states_at_the_fermi_level_per_eV_per_atom": 0.67, "mean_states_per_eV_per_atom_in_ranges_from_the_fermi_level": {"−1.5 to 0 eV": 0.8, "−0.3 to 0 eV": 0.78, "0 to 0.3 eV": 0.63, "0 to 1.5 eV": 0.62}, "shares_at_the_fermi_level_percent": {"Ta 5d": 57, "Rh 4d": 30, "In 5p": 2, "the rest": 10}, "states_at_the_fermi_level_per_eV_per_atom_of_its_element": {"Ta 5d": 0.96, "Rh 4d": 0.39, "In 5s": 0.027, "In 5p": 0.16}}, "ground_state": {"method": "r²SCAN", "program": "our DFT code", "energy_above_hull_meV_per_atom": 30, "magnetic_order": "none"}, "notes_on_the_results": {"notes": ["Within 1.5 eV of the Fermi level the density of states, per eV and atom and averaged over about 0.1 eV, is highest (0.93) at the lower end of that range. Within 1.5 eV of the Fermi level it is lowest (0.56) at +1.45 eV."]}, "run_times": {"this_property": ["Our DFT code, r²SCAN single point with density of states (10 atoms, 432 k-points, 2,116-point k-mesh for the density of states): 21 s on 16 vCPUs (AMD EPYC)."]}}